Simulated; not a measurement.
{"formula": "HfSnBi", "space_group": "P4/nmm", "property": "Bader charges", "method": {"name": "r²SCAN+rVV10, with Bader's analysis of the density", "program": "our DFT code", "known_error": "In our tests on over 100 crystals, our DFT code's and VASP's mean charges of an element differed by 0.01 e in the median, and by about 0.3 e at most, in perchlorates, where our DFT code's match a calculation with all the electrons."}, "notes": ["A Bader charge is not an oxidation state: in a salt it's usually smaller, and in an alloy it also counts how the atoms share the space.", "Our own script averages the atoms' charges, and gives any maximum of the density on a bond between two like atoms of a non-metal or metalloid to those atoms.", "Electrons between the atoms, as in an electride, count as an atom's unless the density has a maximum there.", "The values leave out spin–orbit coupling."], "values": {"mean_charges_e": {"Hf": 1.37, "Sn": -0.54, "Bi": -0.83}, "mean_basin_volumes_Å3": {"Hf": 16.6, "Sn": 24.9, "Bi": 31.5}}, "structure": {"origin_choice": 2, "cell": {"a": 4.069, "c": 8.824}, "sites": [["Hf", "2c", 0.25, 0.25, 0.2596], ["Sn", "2a", 0.75, 0.25, 0], ["Bi", "2c", 0.25, 0.25, 0.6188]], "relaxed_in": "r²SCAN+rVV10", "starting_structure": "a calculated one from the Alexandria database"}, "ground_state": {"method": "r²SCAN+rVV10", "program": "our DFT code", "energy_above_hull_meV_per_atom": 24, "magnetic_order": "none"}, "notes_on_the_results": {"notes": ["The remaining notes are on the crystal's structure and ground state.", "Spin–orbit coupling takes the ground state's density of states at the Fermi level from 0.42 to 0.30 per eV per atom."]}, "run_times": {"this_property": ["Our DFT code, r²SCAN+rVV10 single point with Bader charges (6 atoms, 576 k-points): 23 s on 4 vCPUs (AMD EPYC)."]}}